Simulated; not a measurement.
{"formula": "Y2Pd3", "space_group": "Immm", "property": "Bader charges", "method": {"name": "r²SCAN, with Bader's analysis of the density", "program": "our DFT code", "known_error": "In our tests on over 100 crystals, our DFT code's and VASP's mean charges of an element differed by 0.01 e in the median, and by about 0.3 e at most, in perchlorates, where our DFT code's match a calculation with all the electrons."}, "notes": ["Sites are numbered by element in the order of the structure's list, and are given only where an element's atoms differ by 0.05 e or more.", "A Bader charge is not an oxidation state: in a salt it's usually smaller, and in an alloy it also counts how the atoms share the space.", "Our own script averages the atoms' charges, and gives any maximum of the density on a bond between two like atoms of a non-metal or metalloid to those atoms.", "Electrons between the atoms, as in an electride, count as an atom's unless the density has a maximum there."], "structure": {"cell": {"a": 4.026, "b": 6.61, "c": 7.746}, "sites": [["Y", "4i", 0, 0, 0.2747], ["Pd", "2b", 0, 0.5, 0.5], ["Pd", "4g", 0, 0.2964, 0]], "relaxed_in": "r²SCAN", "starting_structure": "a calculated one from the Alexandria database"}, "values": {"mean_charges_e": {"Y": 1.72, "Pd": -1.14}, "charges_of_unlike_sites_e": {"Pd1": -0.95, "Pd2": -1.24}, "mean_basin_volumes_Å3": {"Y": 15.3, "Pd": 24.1}}, "ground_state": {"method": "r²SCAN", "program": "our DFT code", "energy_above_hull_meV_per_atom": 49, "magnetic_order": "none"}, "run_times": {"this_property": ["Our DFT code, r²SCAN single point with Bader charges (5 atoms, 1,008 k-points): 17 s on 4 vCPUs (AMD EPYC)."]}}